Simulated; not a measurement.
{"formula": "Sc3ZrB8", "space_group": "P6/mmm", "property": "relaxed structure and formation energy", "method": {"name": "r²SCAN", "program": "dft", "known_error": "On alloys and other crystals with few anions or none in our tests, it missed measured formation enthalpies by 0.05 eV per atom and volumes by 1.5% on average. Its competing phases and elements may have used one too. Put on one zero, their energies agreed within 0.13 meV per atom in nine of ten, but about one magnetic run in fifty ended in another state."}, "notes": ["A learned potential took the relaxation's first steps, and DFT finished it. No distortion of lower symmetry was looked for, except any that an order of spins or orbitals brings, so the crystal may be unstable against one.", "The hull is built from a list of measured and predicted phases of these elements, in the same method. Most of those were relaxed by a learned potential and then loosely by DFT, which in a few left the potential's cell as it was.", "In our tests the cohesive energies of 22 transition metals missed by 0.4 eV per atom on average, and a compound carries its elements' errors in proportion.", "The states at the Fermi level are averaged over about 0.1 eV.", "A label such as Sc1 counts that element's sites, in the structure's order.", "The formation energy is relative to hcp Sc (ferromagnetic in r²SCAN, unlike the real metal; the moments lower that metal by about 40 meV per Sc atom), ω-Zr (lower in r²SCAN than its usual form) and α-rhombohedral B.", "Our list of phases has no other structure of this formula, so none was compared."], "values": {"formation_energy_eV_per_atom": -0.944, "energy_above_hull_meV_per_atom": 4, "cohesive_energy_eV_per_atom": 6.55, "band_gap_eV": 0.0, "states_at_fermi_level_per_eV_per_atom": 0.24, "unenhanced_sommerfeld_coefficient_mJ_per_K2_per_mol_of_atoms": 0.56, "density_g_per_cm3": 4.28, "volume_Å3_per_atom": 10.11, "magnetic_order": "none", "dimensions_of_bonding": 3, "is_polar": false, "nearest_neighbours_Å": {"B–B": 1.82, "Sc–B": 2.53, "Zr–B": 2.55}, "neighbours": {"Sc1": "12 B at 2.53 Å and 8 Sc (6 at 3.15 and 2 at 3.53 Å)", "Sc2": "12 B at 2.53 Å, 7 Sc (6 at 3.15 and 1 at 3.53 Å) and 1 Zr at 3.55 Å", "Zr": "12 B at 2.55 Å, 6 Zr at 3.15 Å and 2 Sc at 3.55 Å", "B1": "3 B at 1.82 Å and 6 Sc at 2.53 Å", "B2": "3 B at 1.82 Å, 3 Sc at 2.53 Å and 3 Zr at 2.55 Å"}, "lowest_mixture_of_other_formulas": [{"formula": "ScB2", "space_group": "P6/mmm", "share_of_atoms": 0.625, "formation_energy_eV_per_atom": -0.903, "structure_is_from": "the Materials Project"}, {"formula": "ScZr2B6", "space_group": "P6/mmm", "share_of_atoms": 0.375, "formation_energy_eV_per_atom": -1.022, "structure_is_from": "Alexandria"}], "energy_above_that_mixture_meV_per_atom": 4}, "structure": {"cell": {"a": 3.145, "c": 14.168}, "sites": [["Sc", "1a", 0, 0, 0], ["Sc", "2e", 0, 0, 0.2491], ["Zr", "1b", 0, 0, 0.5], ["B", "4h", "1/3", "2/3", 0.1245], ["B", "4h", "1/3", "2/3", 0.3734]], "relaxed_in": "r²SCAN", "before_relaxation": {"source": "a calculated one, made by putting other elements into a structure from the Materials Project or the Crystallography Open Database and relaxing it with the learned potential PET-OMat", "space_group": "P6/mmm", "cell": {"a": 3.151, "c": 14.09}, "sites": [["Sc", "1a", 0, 0, 0], ["Sc", "2e", 0, 0, 0.2493], ["Zr", "1b", 0, 0, 0.5], ["B", "4h", "1/3", "2/3", 0.125], ["B", "4h", "1/3", "2/3", 0.374]]}}, "notes_on_the_results": {"notes": ["No lower state came from starting with parallel spins."]}, "run_times": {"relaxation_and_ground_state": ["The learned potential PET-MAD, first guess at the structure, which DFT may not use (12 atoms): 10 s on 4 vCPUs (Intel Xeon).", "r²SCAN single point, 5 runs (12 atoms): from 4 s (363 k-points, light settings) to 14 s (1,024 k-points) on 4 vCPUs, summing to 36 s.", "r²SCAN relaxation (12 atoms, 432 k-points, 5 steps): 8 s on 4 vCPUs (AMD EPYC).", "r²SCAN single point with band energies (12 atoms, 441 k-points, bands at 164 k-points): 9 s on 4 vCPUs (AMD EPYC).", "Together these used 4.2 vCPU-minutes."]}}